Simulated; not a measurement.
{"formula": "Y4Ru2Zn", "space_group": "R-3m", "property": "optical response and colour of a metal", "method": {"name": "r²SCAN", "program": "dft", "known_error": "In our tests on 21 metals, its reflectance near 633 nm missed the measured one by 4 percentage points in the median, but by 19 to 28 in copper, TiN and AuAl₂, and in an earlier test by 38 in VN."}, "notes": ["The spectrum is that of independent particles, without local fields or spin–orbit coupling. The free electrons' damping isn't calculated, but taken as 0.1 eV. The transitions between bands are smeared by 0.1 eV, and their lifetimes, which would smooth peaks and dips, are left out.", "A reflectance is a flat surface's at normal incidence, and the colour is that of its mirror reflection in daylight. They and ε are means over polarisations. The film is free-standing and has that mean ε, and the sunlight is AM1.5G. The sphere is far smaller than the wavelength, and a value for a range is a mean over photon energy.", "The lowest plasmon is taken as the first energy at which ε₁ rises through zero with an ε₂ under 2, or under 5 if that zero is sharp. The strongest peak of energy loss can lie far higher. Over 8 eV ε₁ often grazes zero, so the plasmon can be many eV wide, and another zero could have counted. Its energy hasn't been tested against measurement."], "structure": {"cell": {"a": 4.858, "c": 23.412}, "sites": [["Y", "6c", 0, 0, 0.1288], ["Y", "6c", 0, 0, 0.3799], ["Ru", "6c", 0, 0, 0.2533], ["Zn", "3a", 0, 0, 0]], "relaxed_in": "r²SCAN", "starting_structure": "a calculated one from the Alexandria database"}, "values": {"unscreened_plasma_energy_of_free_electrons_eV": 3.87, "least_unscreened_plasma_energy_over_polarisations_eV": 3.47, "polarisation_of_plasmon_and_onset": "across c", "lowest_plasmon_eV": 11.21, "interband_onset_eV": null, "reflectance_percent": {"450 nm": 50, "550 nm": 53, "633 nm": 55, "650 nm": 54}, "permittivity_at_633_nm": {"ε1": -0.48, "ε2": 21}, "interband_ε2": {"0.5 eV": 37, "0.75 eV": 31, "1 eV": 29, "1.25 eV": 32, "1.5 eV": 21, "2 eV": 21, "3 eV": 11, "5 eV": 9.4}, "plasmonic_quality_−ε1/ε2_at_633_nm": 0.02, "colour_CIELAB": {"L*": 78, "a*": 1, "b*": 4, "C*": 4}, "sunlight_absorbed_by_an_opaque_piece_percent": 44, "daylight_through_a_10_nm_film_percent": 26, "width_of_hyperbolic_range_eV": 0.0, "absorption_of_a_small_sphere_in_water_um2_per_um3": {"400 to 700 nm": 18, "700 to 1350 nm": 5.7}, "mean_interband_ε2_from_800_to_2500_nm": 30}, "ground_state": {"method": "r²SCAN", "program": "dft", "energy_above_hull_meV_per_atom": 55, "magnetic_order": "none"}, "notes_on_the_results": {"notes": ["The free electrons' plasma energy is 3.87 eV (4.0 across c and 3.5 along c). The plasmon is given for light polarised across c, where the crystal conducts best. That polarisation's ε₁ first rises through zero at 0.99 eV, but with an ε₂ of 27 that is too damped to count as a plasmon. The lowest zero that is sharp, or has little loss, is the plasmon at 11.21 eV.", "For light polarised across c, the ε₂ of the transitions between bands is already over 1 at 0.3 eV, the lowest energy that is looked at, so no onset is given. A clear window, in which it stays under 1 just above the plasmon, is looked for only where the plasmon lies under 5 eV.", "At 633 nm, by axis, ε is 0.56 + 21i across c and −2.5 + 21i along c. Depending on the polarisation, it reflects 54% across c and 57% along c, a contrast of 3 points.", "The absorption of a small sphere of it in water has no strong, clear peak between 0.5 and 5 eV, but rises to 55 μm² per μm³ by 5 eV. The sphere's plasmon needs ε₁ near −3.5 and a small ε₂.", "From 3.48 eV to 3.76 eV, ε₁ is negative for one polarisation and positive for another, and that is the widest of several such stretches. But to count as hyperbolic it has to be larger in size than ε₂ in both, and no such range is 0.05 eV wide. Within that stretch it comes nearest at 3.66 eV, where ε is −0.44 + 11i across c and 0.48 + 12i along c."]}, "run_times": {"this_property": ["r²SCAN single point with independent-particle optics (7 atoms, 392 k-points, 122 bands, k·p interpolation between the k-points): 60 s on 4 vCPUs (AMD EPYC)."]}}